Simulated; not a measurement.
{"material": "amorphous Si₀.₇Al₀.₃O₁.₁₃N₀.₄₈ on GaN", "family": "amorphous insulators on GaN and silicon carbide", "design": {"channel": "GaN", "host": "Si", "guest": "Al", "share": 0.3, "nitrogen": 0.3}, "what": "band alignment of amorphous Si₀.₇Al₀.₃O₁.₁₃N₀.₄₈ on GaN(0001)", "method": "The line-up is the mean of 10 stacks in r²SCAN, and the insulator's edges are the median of 6 vibrating cells in dielectric-dependent PBE0. All were quenched with the learned potential PET-MAD. The channel's edges are HSE06's, with spin–orbit coupling. The code is our DFT code, but for the channel's lattice and spin–orbit shift and the permittivity, which are VASP's. The interfaces are abrupt, with no interlayer. A stack has a gap if r²SCAN gives it over 0.3 eV at its one k-point. The others are averaged in, and the barriers are unsound if they are the majority. The optical permittivity is from r²SCAN in VASP.", "check_against_measurements": {"summary": "Barriers for holes were compared with 18 photoemission values from three groups, mostly of simple oxides on GaN. A change of insulator within one group's values was 0.63 eV off, against 1.03 eV for predicting no change, but among the metal oxides alone it was hardly better than predicting no change. Barriers for electrons failed the same check (1.6 eV off, no better than no change), and oxynitrides, the interface's own dipole and the other properties are unchecked.", "properties": {"barrier for holes": {"bar": "missed, with an error in a change of 0.63 eV, where 0.5 was allowed and predicting no change gives 1.03", "least_change_taken_as_resolved": "0.65 eV"}}, "failed": {"barrier for electrons": "an error in a change of 1.63 eV, against a bar of 0.50 and 1.60 for predicting no change"}}, "known_limit": "Against 12 measured cases on GaN and SiC, ten of this method's conduction edges were within about 0.8 eV, as often high as low. MgO's was about 3 eV too low, and that of an oxide of Al and Ti 1.5 eV too high. So a change in the barrier for electrons between insulators was no better than predicting none.", "caveats": ["By our own rule, a cell is partly crystallised if its cations' strongest Bragg peak is over half a perfect crystal's. Glassy ones have 0.15 to 0.4 of it, and some lie between.", "The hybrid's gaps of these glasses can miss those of real films by about 2 eV either way. Silica's is 9.9 eV against a measured 8.9 (Afanas'ev and Stesmans, 2000), and MgO's barriers on GaN are 2.3 eV for holes and 0.1 for electrons, against a measured 1.2 and 2.8 (Supardan and colleagues, 2019)."], "against_photoemission": "This very pair wasn't compared. In the check's SiO₂ on GaN, the barrier for holes is within 0.1 eV of the median of 2 series of measurements (whose values span 1.2 eV). Nitrogen moves the valence edge, and this design may miss by another amount.", "percent_of_stacks_with_a_gap": 80.0, "channel_gap_ev": 3.154, "values": {"electron_barrier_ev": 2.974, "hole_barrier_ev": 0.473, "insulator_gap_ev": 6.6, "density_g_cm3": 2.462, "optical_permittivity": 2.621}, "standard_errors_of_sampling": {"electron_barrier_ev": 0.218, "hole_barrier_ev": 0.203, "insulator_gap_ev": 0.146, "density_g_cm3": 0.021, "optical_permittivity": 0.018}, "partly_crystallised_but_counted_with_the_rest": {"stacks": "0 of 10", "cells_of_the_glass": "0 of 6"}, "definitions": "The barrier for holes is the channel's valence edge less the insulator's, and that for electrons is the insulator's conduction edge less the channel's. By our own rule, the glass's valence edge passes over one filled level for every 20 anions, which in oxides usually puts it 0.2 to 0.7 eV under the highest, and with nitrogen can put it further. Its conduction edge passes over up to as many empty levels that are spread over fewer than ten atoms.", "run_times": ["r²SCAN and HSE06 on the channel's crystal in our DFT code (4 atoms): 11 s on 16 vCPUs (Intel Xeon).", "melt, quench and vibrations of the glass with PET-MAD, 6 runs (123 atoms): 1,750 to 4,519 s each on 4 vCPUs (AMD EPYC, Intel Xeon).", "r²SCAN relaxation of the glass in our DFT code, 6 runs (123 atoms): 92 to 178 s each on 16 vCPUs (AMD EPYC, Intel Xeon).", "levels of the glass in our DFT code, once with HSE06 and twice with dielectric-dependent PBE0, 6 runs (123 atoms): 161 to 270 s each on 16 vCPUs (AMD EPYC, Intel Xeon).", "melt and quench of the insulator on the channel with PET-MAD, 10 runs (306 atoms): 695 to 3,487 s each on 16 vCPUs (AMD EPYC, Intel Xeon).", "r²SCAN relaxation of the stack in our DFT code, 10 runs (396 atoms): 318 to 1,191 s each on 16 vCPUs (AMD EPYC, Intel Xeon)."]}